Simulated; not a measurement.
{"formula": "Sr2N", "space_group": "P-3m1", "property": "Bader charges", "method": {"name": "r²SCAN+rVV10, with Bader's analysis of the density", "program": "our DFT code", "known_error": "In our tests on over 100 crystals, our DFT code's and VASP's mean charges of an element differed by 0.01 e in the median, and by about 0.3 e at most, in perchlorates, where our DFT code's match a calculation with all the electrons."}, "notes": ["A Bader charge is not an oxidation state: in a salt it's usually smaller, and in an alloy it also counts how the atoms share the space.", "Our own script averages the atoms' charges, and gives any maximum of the density on a bond between two like atoms of a non-metal or metalloid to those atoms.", "Electrons between the atoms, as in an electride, count as an atom's unless the density has a maximum there."], "values": {"mean_charges_e": {"Sr": 1.0, "N": -2.0}, "mean_basin_volumes_Å3": {"Sr": 32.9, "N": 22.3}}, "structure": {"cell": {"a": 3.816, "c": 6.985}, "sites": [["Sr", "2d", "1/3", "2/3", 0.1953], ["N", "1a", 0, 0, 0]], "relaxed_in": "r²SCAN+rVV10", "starting_structure": "a calculated one from the Open Quantum Materials Database"}, "ground_state": {"method": "r²SCAN+rVV10", "program": "our DFT code", "energy_above_hull_meV_per_atom": 0, "magnetic_order": "none"}, "run_times": {"this_property": ["Our DFT code, r²SCAN+rVV10 single point with Bader charges (3 atoms, 2,890 k-points): 12 s on 4 vCPUs (AMD EPYC)."]}}